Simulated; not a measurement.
{"formula": "Na5Cr(PO4)2F2", "space_group": "P-3", "property": "orbital make-up of the electronic states", "method": {"name": "r²SCAN+U (U = 1 eV on Cr), with Löwdin's projections of the states", "program": "our DFT code", "known_error": "In our tests on eleven compounds of Cr to Ni, VASP's U, which acts on other orbitals than our DFT code's, gave the d states 1 to 9 points more of the valence edge, in one made the lowest empty state another band's, and moved the d states' centre up by up to 0.4 eV and the anion's p down by up to 0.6 in the five where those were compared, while another choice of orbitals often changes a share by 10 to 60% of itself."}, "notes": ["Our DFT code projects the states on free atoms' orbitals, made orthogonal by Löwdin's method, and our own script averages over energy, so counts and shares are approximate.", "A shell's centre is the mean energy of the middle 80% of its filled states, over all its element's atoms, and its marks are the means around their 10% and 90% points. Its count includes its share of the bonds, so a formally empty shell has one too.", "What a shell has below the lowest energy that is counted, as in the 2s bands of N, O and F, is left out, so its count can be short.", "Energies are from the valence-band top, and states are counted down to −12 eV. A shell may have gaps between its marks, so its centre is a mean and needn't be a level. Weight in a distant band can pull a mark far out, and the centre too.", "The U lowers the filled states of the shell that it acts on and raises the empty ones, so these figures depend on its size.", "The shares of the highest filled and the lowest empty state are means over any states that are degenerate with them. Those within 0.3 eV can differ, since a flatter band nearby can outweigh that state.", "The rest of the states lies in shells that aren't named, such as most elements' outer s, or in no orbital, as between the atoms. Most metals' empty p shells aren't projected on, so their neighbours' counts and shares take in part of that weight.", "The remaining notes are on the crystal's structure and ground state.", "A measured crystal that otherwise matches it is reported with a distortion to a lower symmetry, which the calculated one lacks.", "In our tests on oxides, the gap in r²SCAN with a U missed measured ones by 0.5 eV on average, and was about as often too wide as too narrow.", "r²SCAN+U can choose the wrong magnetic order, or give one to a crystal that really has none."], "caution": "The crystal's structure or ground state is in some doubt; see the notes after the results.", "values": {"filled_shells": {"Cr 3d": {"electrons_per_atom": 4.0, "centre_eV": -2.33, "lower_mark_eV": -5.7, "upper_mark_eV": -0.2}, "P 3p": {"electrons_per_atom": 1.1, "centre_eV": -5.24, "lower_mark_eV": -6.3, "upper_mark_eV": -2.9}, "O 2p": {"electrons_per_atom": 5.1, "centre_eV": -3.01, "lower_mark_eV": -6.3, "upper_mark_eV": -0.9}, "F 2p": {"electrons_per_atom": 5.7, "centre_eV": -4.12, "lower_mark_eV": -5.2, "upper_mark_eV": -2.7}}, "shares_within_0.3_eV_of_the_valence_band_top_percent": {"O 2p": 52, "Cr 3d": 45, "the rest": 3}, "shares_within_0.3_eV_of_the_conduction_band_bottom_percent": {"Cr 3d": 70, "O 2p": 12, "F 2p": 6, "P 3p": 1, "the rest": 10}, "shares_of_the_highest_filled_state_percent": {"O 2p": 53, "Cr 3d": 44, "the rest": 3}, "shares_of_the_lowest_empty_state_percent": {"Cr 3d": 71, "F 2p": 9, "O 2p": 9, "P 3p": 1, "the rest": 10}, "other_spins_edge_below_the_valence_band_top_eV": 0.65, "other_spins_edge_above_the_conduction_band_bottom_eV": 0.74, "top_and_bottom_have_opposite_spins": false}, "structure": {"cell": {"a": 10.545, "c": 6.651}, "sites": [["Na", "1a", 0, 0, 0], ["Na", "1b", 0, 0, 0.5], ["Na", "2d", "1/3", "2/3", 0.0732], ["Na", "2d", "1/3", "2/3", 0.5082], ["Na", "3e", 0.5, 0, 0], ["Na", "6g", 0.1427, 0.3152, 0.2611], ["Cr", "3f", 0.5, 0, 0.5], ["P", "6g", 0.1832, 0.369, 0.7511], ["O", "6g", 0.0735, 0.6519, 0.7128], ["O", "6g", 0.0932, 0.2012, 0.7445], ["O", "6g", 0.1374, 0.434, 0.5741], ["O", "6g", 0.1711, 0.4311, 0.9521], ["F", "6g", 0.1404, 0.6236, 0.2983]], "relaxed_in": "r²SCAN+U (U = 1 eV on Cr)", "starting_structure": "a measured one from the Crystallography Open Database"}, "ground_state": {"method": "r²SCAN+U", "program": "our DFT code", "energy_above_hull_meV_per_atom": 0, "magnetic_order": "ferromagnetic", "kind_of_order_is_decided_in_this_method": false}, "notes_on_the_results": {"notes": ["The remaining notes are on the crystal's structure and ground state.", "The crystal's relaxation began in space group P3 with 54 atoms in the primitive cell, and ended within 0.03 Å of the higher symmetry of space group P-3.", "The magnetic order is undecided, since the lowest states are too close to rank with confidence."]}, "run_times": {"this_property": ["Our DFT code, r²SCAN+U single point with density of states (54 atoms, 36 k-points, 324-point k-mesh for the density of states, spin-polarised): 3.4 min on 16 vCPUs (AMD EPYC)."]}}